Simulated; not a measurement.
{"formula": "Ce3MnGaS7", "space_group": "P6_3", "property": "a calculation that gave no result", "of": {"calculation": "the electrons' response", "settings": {"functional": "hse06"}}, "method": {"name": "the electrons' response in HSE06, for the crystal as relaxed in r²SCAN", "program": "dft"}, "notes": ["The remaining notes are on the crystal's structure and ground state.", "r²SCAN leaves the 4f electron of trivalent Ce at the Fermi level, which can make an insulator a metal. A partly filled 4f shell has several states in r²SCAN, and a calculation can end in one that is up to 0.1 eV per atom above the lowest.", "r²SCAN can choose the wrong magnetic order, or give one to a crystal that really has none."], "caution": "The crystal's structure or ground state is in some doubt; see the notes after the results.", "structure": {"cell": {"a": 10.128, "c": 6.079}, "sites": [["Ce", "6c", 0.1438, 0.3755, 0], ["Mn", "2a", 0, 0, 0.2903], ["Ga", "2b", "1/3", "2/3", 0.4186], ["S", "2b", "1/3", "2/3", 0.7872], ["S", "6c", 0.0923, 0.2356, 0.5495], ["S", "6c", 0.0974, 0.5788, 0.2696]], "relaxed_in": "r²SCAN", "starting_structure": "a calculated one from the Open Quantum Materials Database"}, "ground_state": {"method": "r²SCAN", "program": "dft", "energy_above_hull_meV_per_atom": 0, "magnetic_order": "antiferromagnetic", "kind_of_order_is_decided_in_this_method": false}, "notes_on_the_results": {"notes": ["It was stopped before it finished.", "The remaining notes are on the crystal's structure and ground state.", "The magnetic order is undecided, since the lowest states are too close to rank with confidence.", "Beside the open 4f shell of trivalent Ce, the gap in r²SCAN usually opens at the 4f levels, and one of this size was typically a third of HSE06's in our tests."]}, "run_times": {"this_calculation": ["HSE06 single point (24 atoms, 36 k-points, spin-polarised): 2.0 h on 16 vCPUs (AMD EPYC).", "HSE06 DFPT permittivity and Born charges with their ground state, unfinished (24 atoms, 36 k-points, spin-polarised): 10 h on 32 vCPUs (Intel Xeon).", "Together these used 351 vCPU-hours."]}}